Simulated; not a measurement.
{"formula": "Ti3Zn2", "space_group": "I4/mmm", "property": "magnetic ground state among collinear orders", "method": {"name": "r²SCAN", "program": "dft", "known_error": "On metals with no moment on V to Ni or in an f shell in our tests, it told rightly whether a magnet has a net moment or is an antiferromagnet in 4 of 7, gave moments to 7 of 18 that have no magnetic order, and made weak magnets' moments several times too large. Its competing phases and elements may have used one too. Put on one zero, their energies agreed within 0.13 meV per atom in nine of ten, but about one magnetic run in fifty ended in another state."}, "notes": ["The moments are spins alone, and a site's is that within a sphere whose radius is about 0.4 of its atom's shortest bond.", "A label such as Ti1 counts that element's sites, in the structure's order.", "r²SCAN can give a metal moments that are too large, or that the real one lacks, and can choose the wrong order."], "caution": "Some of these results are doubtful; see the notes after them.", "values": {"magnetic_order": "ferromagnetic", "kind_of_order_is_decided_in_this_method": false, "net_moment_μB_per_formula_unit": 0.66, "magnetisation_T": 0.097, "site_moments_μB": {"Ti1": 0.72, "Ti2": -0.1}, "spin_polarisation_at_fermi_level_percent": -14, "list_of_orders": [{"order": "spins opposed in all of the Ti2–Ti2 pairs at 2.83 Å, none of the Ti1–Ti1 pairs at 2.87 Å and none at 4.06 Å", "energy_meV_per_magnetic_atom": -2.9}, {"order": "parallel spins", "energy_meV_per_magnetic_atom": 0}, {"order": "the ground state's order", "energy_meV_per_magnetic_atom": 0.2}]}, "structure": {"cell": {"a": 2.869, "c": 19.162}, "sites": [["Ti", "2a", 0, 0, 0], ["Ti", "4e", 0, 0, 0.1984], ["Zn", "4e", 0, 0, 0.4019]], "relaxed_in": "r²SCAN", "starting_structure": "a calculated one from the Open Quantum Materials Database"}, "ground_state": {"method": "r²SCAN", "program": "dft", "energy_above_hull_meV_per_atom": 3}, "notes_on_the_results": {"notes": ["By their coarse meshes of k-points, the list's energies can be several meV off.", "The polarisation is averaged over about 0.1 eV, and is negative since it favours the minority spin.", "The magnetic order is undecided, since the lowest states are too close to rank with confidence. One of them has opposed spins and no net moment, and the values are for another.", "This is the lowest state found from eight collinear starts. The list's distances and energies, per magnetic atom, are from rougher runs with fewer k-points, on the structure relaxed from parallel spins. With the two compared states relaxed and with the full k-points, the best other state (spins opposed in all of the Ti2–Ti2 pairs at 2.83 Å, 1/4 of Ti1–Ti1 at 2.87 Å and half at 4.06 Å) lies 0.3 meV per magnetic atom higher. The list leaves out further states, from +3.7 up. The atoms that count as magnetic here are 1/3 of the Ti."]}}